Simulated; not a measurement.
{"formula": "Sb(SeO3)F", "space_group": "P2_1/m", "property": "band gap", "method": {"name": "HSE06, without phonons or spin–orbit coupling, but for the values that name the coupling", "program": "dft"}, "notes": ["HSE06's band edges were sought on its k-mesh, at points where the ground state's bands lie at or near their edges, and where its own levels pointed to a narrower gap. So a place that symmetry doesn't fix is usually taken from those bands, and is only rough.", "The change that spin–orbit coupling makes to the gap is from HSE06 made self-consistent with it.", "Coordinates of k are in the reciprocal axes of the conventional cell."], "structure": {"cell": {"a": 4.439, "b": 6.844, "c": 6.535, "beta": 100.81}, "sites": [["Sb", "2e", 0.152, 0.25, 0.3465], ["Se", "2e", 0.8163, 0.25, 0.8412], ["O", "2e", 0.1451, 0.25, 0.0339], ["O", "4f", 0.0944, 0.5665, 0.3112], ["F", "2e", 0.7015, 0.25, 0.2707]], "relaxed_in": "r²SCAN+rVV10", "starting_structure": "a calculated one, made by putting other elements into a structure from the Materials Project or the Crystallography Open Database and relaxing it with the learned potential PET-OMat"}, "values": {"band_gap_eV": 4.81, "gap_type": "indirect", "valence_top_at": "near k = (0.5, 0.4, −0.03)", "conduction_bottom_at": "near k = (0, 0.38, 0.5)", "least_direct_gap_eV": 4.97, "least_direct_gap_at": "near k = (0.48, 0.42, −0.47)", "band_gap_with_spin_orbit_eV": 4.78, "least_direct_gap_with_spin_orbit_eV": 4.91}, "ground_state": {"method": "r²SCAN+rVV10", "program": "dft", "energy_above_hull_meV_per_atom": 45, "band_gap_eV": 3.96, "band_gap_with_spin_orbit_eV": 3.93, "magnetic_order": "none"}, "notes_on_the_results": {"on_the_method": {"known_error": "In our tests on crystals other than halides to which it gave 4 to 6 eV, HSE06 missed 14 measured band gaps by 0.4 eV on average, nearly always too narrow, and 28 edges of absorption by as much, either way."}}, "run_times": {"this_property": ["HSE06 single point with band energies, 2 runs (12 atoms): 12 s (20 k-points, bands at 3 k-points) and 20 s (36 k-points, bands at 11 k-points) on 16 vCPUs (AMD EPYC).", "HSE06+SOC single point with band energies (12 atoms, 20 k-points, bands at 3 k-points): 89 s on 16 vCPUs (AMD EPYC).", "Together these used 32 vCPU-minutes."]}}